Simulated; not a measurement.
{"formula": "Cu3BrCl3", "space_group": "P6_3/m", "property": "Bader charges", "method": {"name": "r²SCAN+U+rVV10 (U = 3 eV on Cu), with Bader's analysis of the density", "program": "our DFT code", "known_error": "In our tests on over 100 crystals, our DFT code's and VASP's mean charges of an element differed by 0.01 e in the median, and by about 0.3 e at most, in perchlorates, where our DFT code's match a calculation with all the electrons."}, "notes": ["A Bader charge is not an oxidation state: in a salt it's usually smaller, and in an alloy it also counts how the atoms share the space.", "Our own script averages the atoms' charges, and gives any maximum of the density on a bond between two like atoms of a non-metal or metalloid to those atoms.", "Electrons between the atoms, as in an electride, count as an atom's unless the density has a maximum there.", "The remaining notes are on the crystal's structure and ground state.", "r²SCAN+U+rVV10 can choose the wrong magnetic order, or give one to a crystal that really has none."], "caution": "The crystal's structure or ground state is in some doubt; see the notes after the results.", "values": {"mean_charges_e": {"Cu": 0.72, "Br": -0.44, "Cl": -0.57}, "mean_basin_volumes_Å3": {"Cu": 14.3, "Br": 32.2, "Cl": 28.5}}, "structure": {"cell": {"a": 10.17, "c": 3.797}, "sites": [["Cu", "6h", 0.162, 0.3969, 0.25], ["Br", "2c", "1/3", "2/3", 0.25], ["Cl", "6h", 0.3247, 0.3006, 0.25]], "relaxed_in": "r²SCAN+U+rVV10 (U = 3 eV on Cu)", "starting_structure": "a calculated one from the Alexandria database"}, "ground_state": {"method": "r²SCAN+U+rVV10", "program": "our DFT code", "energy_above_hull_meV_per_atom": 51, "magnetic_order": "ferromagnetic", "kind_of_order_is_decided_in_this_method": false}, "notes_on_the_results": {"notes": ["The basins leave out 6% of the cell, where the density is under 0.001 electrons per bohr³.", "The remaining notes are on the crystal's structure and ground state.", "The magnetic order is undecided, since a rougher run with opposed spins, which are slight within the atomic spheres, ended near or below parallel spins and wasn't followed up.", "The crystal comes out as a metal with its U, which suits insulators: a U favours moments, and an order of charges or orbitals that would open a gap can be missed."]}, "run_times": {"this_property": ["Our DFT code, r²SCAN+U+rVV10 single point with Bader charges (14 atoms, 325 k-points, spin-polarised): 31 s on 16 vCPUs (AMD EPYC)."]}}